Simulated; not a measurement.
{"formula": "ScMo2O7F", "space_group": "P2/c", "property": "Seebeck coefficient against doping and temperature", "of": {"carriers": "electrons"}, "method": {"name": "Boltzmann equation at a constant relaxation time, on r²SCAN's bands with spin–orbit coupling", "program": "The DFT code and BoltzTraP2 26.3.1", "known_error": "In our only tests with gaps over 1 eV in r²SCAN, on three oxides and TiCoSb, whose gaps reach 2.2 eV, it fell short of all 14 measured coefficients, typically by a third. Our checks add no k-points between the lines that a note describes, so a value can occasionally be off by several times what they show, above all where many bands cross near an edge, as in a supercell."}, "notes": ["Each mass is that of one parabolic band with as many electrons and the same conductivity or Seebeck coefficient.", "While one sign of carrier conducts, the coefficient depends on how the relaxation time changes with energy, and not on its length. The second set of values has scattering in proportion to the density of states, which in doped crystals missed measurements by more, nearly always falling short, and sometimes had the wrong sign.", "The highest power factor is sought among the dopings of 10¹⁷ to 10²¹ per cm³ that give the coefficient the carriers' own sign, and leave the Fermi level within 0.5 eV of the gap.", "Doping only moves the Fermi level in the static crystal's bands, which is crude at 10²¹ per cm³. Phonon drag and polarons are left out, and whether the crystal can be so doped or so heated isn't calculated.", "The remaining notes are on the crystal's structure and ground state.", "The gap in r²SCAN is typically 20 to 30% too narrow, by our tests."], "caution": "Some of these results are doubtful; see the notes after them.", "values": {"net_doping_per_cm3": [1e+18, 1e+19, 1e+20, 1e+21], "seebeck_coefficient_microvolt_per_K": {"300 K": [-608, -409, -212, -47], "600 K": [-674, -476, -278, -100], "900 K": [-722, -524, -326, -142]}, "seebeck_coefficient_with_scattering_by_density_of_states_microvolt_per_K": {"300 K": [-595, -397, -201, -15], "600 K": [-647, -448, -249, -46], "900 K": [-679, -481, -282, -82]}, "seebeck_coefficient_by_axis_microvolt_per_K": {"best conducting": {"300 K": [-606, -408, -211, -47], "600 K": [-672, -474, -277, -96], "900 K": [-719, -521, -323, -138]}, "second": {"300 K": [-610, -412, -214, -45], "600 K": [-674, -476, -278, -99], "900 K": [-721, -522, -325, -141]}, "third": {"300 K": [-568, -372, -203, -239], "600 K": [-893, -695, -504, -292], "900 K": [-921, -722, -522, -303]}}, "conductivity_over_relaxation_time_1e18_per_ohm_m_s": {"300 K": [0.019, 0.19, 1.9, 16], "600 K": [0.017, 0.17, 1.6, 13], "900 K": [0.013, 0.13, 1.3, 11]}, "conductivity_over_relaxation_time_by_axis_1e18_per_ohm_m_s": {"best conducting": {"300 K": [0.033, 0.33, 3.3, 27], "600 K": [0.029, 0.29, 2.8, 23], "900 K": [0.023, 0.23, 2.2, 18]}, "second": {"300 K": [0.024, 0.24, 2.4, 19], "600 K": [0.021, 0.21, 2.1, 16], "900 K": [0.017, 0.17, 1.6, 13]}, "third": {"300 K": [0.00011, 0.0011, 0.0085, 0.2], "600 K": [0.00021, 0.0021, 0.023, 0.47], "900 K": [0.00047, 0.0047, 0.049, 0.68]}}, "fermi_level_above_the_conduction_band_bottom_eV": {"300 K": [-0.13, -0.07, 0.0, 0.15], "600 K": [-0.3, -0.18, -0.05, 0.12], "900 K": [-0.5, -0.32, -0.13, 0.08]}, "conductivity_mass_in_electron_masses": {"300 K": [1.5, 1.5, 1.5, 1.8], "600 K": [1.7, 1.7, 1.7, 2.1], "900 K": [2.1, 2.1, 2.1, 2.6]}, "seebeck_mass_in_electron_masses": {"300 K": [2.4, 2.4, 2.3, 1.6], "600 K": [2.0, 2.0, 2.0, 1.8], "900 K": [2.0, 2.0, 1.9, 1.9]}, "highest_power_factor_over_relaxation_time_1e10_W_per_m_K2_s": {"300 K": 8.9, "600 K": 17, "900 K": 23}, "doping_at_that_power_factor_per_cm3": {"300 K": 2e+20, "600 K": 4e+20, "900 K": 6e+20}, "seebeck_coefficient_at_that_power_factor_microvolt_per_K": {"300 K": -170, "600 K": -173, "900 K": -176}, "gap_of_these_bands_eV": 2.95}, "structure": {"cell": {"a": 4.054, "b": 6.325, "c": 11.219, "beta": 90.32}, "sites": [["Sc", "2e", 0, 0.2154, 0.25], ["Mo", "4g", 0.0908, 0.3185, 0.5927], ["O", "2e", 0, 0.5608, 0.25], ["O", "4g", 0.0018, 0.3458, 0.069], ["O", "4g", 0.0153, 0.0574, 0.6325], ["O", "4g", 0.4875, 0.3334, 0.9046], ["F", "2f", 0.5, 0.2138, 0.25]], "relaxed_in": "r²SCAN", "starting_structure": "a guess, made by putting other elements into another crystal's structure, and relaxing or resizing it with learned potentials"}, "ground_state": {"method": "r²SCAN", "program": "dft", "energy_above_hull_meV_per_atom": 0, "magnetic_order": "none"}, "notes_on_the_results": {"notes": ["The bands have a gap of 2.95 eV, against a gap of 2.95 eV without spin–orbit coupling.", "Within 0.3 eV of their bottom, the conduction bands have minima at Γ (one valley) and at Γ (one valley, 0.19 eV higher).", "The sums count the calculated bands' states within 1.2 eV of the band edges, with BoltzTraP2's limit on the Fermi function's argument (fd._FD_XMAX) set to 60. For the second set, our script finds the mean squared velocity at each energy in bins of 0.005 meV, on up to eight randomly shifted k-meshes.", "BoltzTraP2 interpolated the bands from 988 k-points that symmetry leaves distinct, and misses further points near the edges by about 1 meV. The crystal's lattice planes lie up to 11.2 Å apart, so each k-point near a band edge was put on a line of 16 across the zone, at right angles to those planes. As a check, the sums were repeated with lines of half as many, and with a Fourier series that is smoother from one line to the next, each time with other random shifts. That changes the given tables of Seebeck coefficients and conductivities by 3% or less, with a coefficient's size taken as at least 86 μV/K and at most 500.", "The values without an axis are for grains of all orientations side by side. In so low a symmetry the axes are the conductivity's principal ones, which are found anew at each doping and temperature. It can conduct under 5% as well along the third as it does at best, so the coefficient there is of little use."]}, "run_times": {"this_property": ["r²SCAN+SOC single point with band energies, 2 runs (22 atoms, 30 k-points): 29 s (bands at 45 k-points) and 82 s (bands at 196 k-points) on 16 vCPUs (AMD EPYC).", "r²SCAN+SOC single point with band energies, 4 runs (22 atoms, 30 k-points): from 3.0 min to 12 min (both of those: bands at 198 k-points) on 16 vCPUs (Intel Xeon), summing to 25 min.", "BoltzTraP2, band interpolation and Boltzmann transport, 3 runs (22 atoms, 23 bands): from 24 s (500 irreducible k-points) to 45 s (988 irreducible k-points) on 4 vCPUs (AMD EPYC), summing to 1.8 min.", "BoltzTraP2, band interpolation and search for valleys (22 atoms, 23 bands, 201 irreducible k-points): 2 s on 4 vCPUs (Intel Xeon).", "Together these used 7.3 vCPU-hours."]}}